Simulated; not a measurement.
{"formula": "LiBePO4", "space_group": "R3", "property": "relaxed structure and formation energy", "method": {"name": "r²SCAN", "program": "dft", "known_error": "On oxides and halides in our tests, it missed measured formation enthalpies by 0.07 eV per atom and volumes by 1% on average. Its competing phases and elements may have used any of our builds. Put on one zero, their energies agreed within 0.13 meV per atom in nine of ten, but about one magnetic run in fifty ended in another state."}, "notes": ["A learned potential took the relaxation's first steps, and DFT finished it. No distortion of lower symmetry was looked for, except any that an order of spins or orbitals brings, so the crystal may be unstable against one.", "The hull is built from a list of measured and predicted phases of these elements, in the same method. Most of those were relaxed by a learned potential and then loosely by DFT, which in a few left the potential's cell as it was.", "A label such as Li1 counts that element's sites, in the structure's order.", "The formation energy is relative to bcc Li, hcp Be, black P (measured enthalpies usually start from red P or else from white P, which lies higher) and O₂ molecules.", "The gap in r²SCAN is typically 20 to 30% too narrow, by our tests."], "structure": {"cell": {"a": 12.862, "c": 8.535}, "sites": [["Li", "9b", 0.0147, 0.207, 0], ["Li", "9b", 0.1421, 0.6856, 0.1576], ["Be", "9b", 0.0048, 0.203, 0.6648], ["Be", "9b", 0.1389, 0.6863, 0.83], ["P", "9b", 0.019, 0.2148, 0.3313], ["P", "9b", 0.1337, 0.67, 0.4961], ["O", "9b", 0.001, 0.3495, 0.9975], ["O", "9b", 0.0075, 0.6554, 0.4978], ["O", "9b", 0.0605, 0.1956, 0.4931], ["O", "9b", 0.0915, 0.2123, 0.8069], ["O", "9b", 0.1027, 0.2184, 0.2], ["O", "9b", 0.1934, 0.1364, 0.987], ["O", "9b", 0.2072, 0.7513, 0.3603], ["O", "9b", 0.218, 0.1085, 0.3012]], "relaxed_in": "r²SCAN", "before_relaxation": {"source": "a guess, made by putting other elements into another crystal's structure, and relaxing or resizing it with learned potentials", "space_group": "R3", "cell": {"a": 12.905, "c": 8.554}, "sites": [["Li", "9b", 0.0147, 0.2069, 0], ["Li", "9b", 0.1421, 0.6856, 0.1576], ["Be", "9b", 0.0044, 0.203, 0.6648], ["Be", "9b", 0.1388, 0.6862, 0.83], ["P", "9b", 0.0191, 0.2149, 0.3313], ["P", "9b", 0.1335, 0.6698, 0.4961], ["O", "9b", 0.0012, 0.3498, 0.9975], ["O", "9b", 0.0076, 0.655, 0.4977], ["O", "9b", 0.06, 0.1957, 0.493], ["O", "9b", 0.0914, 0.212, 0.8064], ["O", "9b", 0.103, 0.2188, 0.2006], ["O", "9b", 0.1935, 0.137, 0.9869], ["O", "9b", 0.2071, 0.7513, 0.3608], ["O", "9b", 0.2176, 0.108, 0.3006]]}}, "values": {"formation_energy_eV_per_atom": -2.701, "energy_above_hull_meV_per_atom": 0, "cohesive_energy_eV_per_atom": 5.58, "band_gap_eV": 7.07, "gap_is_direct": false, "least_direct_gap_eV": 7.17, "density_g_per_cm3": 2.71, "volume_Å3_per_atom": 9.7, "magnetic_order": "none", "dimensions_of_bonding": 3, "is_polar": true, "nearest_neighbours_Å": {"P–O": 1.53, "Be–O": 1.61, "Li–O": 1.9}, "neighbours": {"Li1 and Li2": "4 O at 1.90 to 2.01 Å [LiO₄ tetrahedron, angles 103 to 119°]", "Be1 and Be2": "4 O at 1.61 to 1.65 Å [BeO₄ tetrahedron, angles 107 to 114°]", "P1 and P2": "4 O at 1.53 to 1.54 Å", "O1, O2, O3, O4, O5, O6, O7 and O8": "1 P at 1.53 to 1.54 Å, 1 Be at 1.61 to 1.65 Å and 1 Li at 1.90 to 2.01 Å"}, "shortest_distances_of_other_pairs_Å": {"Li–Be": 2.8, "Li–Li": 3.82, "Be–Be": 3.91}, "lowest_mixture_of_other_formulas": [{"formula": "Li4Be(PO4)2", "space_group": "P2_1/c", "share_of_atoms": 0.536, "formation_energy_eV_per_atom": -2.635, "structure_is_by_analogy": true}, {"formula": "Be3(PO4)2", "space_group": "C2/c", "share_of_atoms": 0.464, "formation_energy_eV_per_atom": -2.707, "structure_is_by_analogy": true}], "energy_above_that_mixture_meV_per_atom": -32}, "notes_on_the_results": {"notes": ["Through its 4 O, each Li shares corners with 4 Be and 4 P. Through its 4 O, each Be shares corners with 4 Li and 4 P. Through its 4 O, each P shares corners with 4 Li and 4 Be.", "Another structure of this formula, one from Alexandria in space group I-4, lies 23 meV per atom above the crystal.", "The relaxed crystal is itself among the listed phases, one built by analogy with a form of LiZnPO₄.", "No moments survive from a start with parallel spins.", "The band gap is indirect, from a point near k = (0, 0, 0.57) to Γ. The least direct gap lies at Γ. Here k is in the reciprocal axes of the conventional cell."]}, "run_times": {"relaxation_and_ground_state": ["The learned potential PET-MAD, first guess at the structure, which DFT may not use (42 atoms): 18 s on 4 vCPUs (AMD EPYC).", "r²SCAN single point, 2 runs (42 atoms): 14 s (3×3×3 k-mesh, spin-polarised) and 21 s (5×5×5 k-mesh) on 16 vCPUs (Intel Xeon).", "r²SCAN relaxation (42 atoms, 3×3×3 k-mesh, 4 steps): 11 s on 16 vCPUs (Intel Xeon).", "r²SCAN single point with band energies, 2 runs (42 atoms, 3×3×3 k-mesh): 13 s (bands at 10 k-points) and 57 s (bands at 51 k-points) on 16 vCPUs (Intel Xeon).", "Together these used 32 vCPU-minutes."]}}